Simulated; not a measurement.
{"material": "amorphous SiO₂/largely crystalline HfO₂ with an oxide layer of Po, at 10.9×10¹⁴ cations/cm²", "family": "thinner and thicker dipole layers between amorphous silica and largely crystalline hafnia", "design": {"dopant": "Po", "codopant": null, "share": 50, "cations": 12}, "added_cations_1e14_per_cm2": {"Po": 10.88}, "method": "Learned potentials made this structure. NEP89 quenched the two films, and PET-MAD relaxed them, and then, with every mass set to 25 u, melted the middle of the stack at 5000 K, held it at 3200 K for 4.5 ps, cooled it to 1400 K in 9 ps and then to 100 K, and relaxed it. r²SCAN at 500 eV (PAW, Γ point, dipole correction) then relaxed it for up to 12 steps, towards 0.12 eV/Å. Atoms tagged 0 stayed where the potentials put them, and those tagged 2 moved as one body. The undoped stacks' and crystalline oxides' values were calculated beforehand in the DFT code, with the same PAW files. A threshold shift is the vacuum step of a blank, which is the same stack with a layer of HfO₂, less this stack's. The blank's layer has as many cations as this one. What HSE06 adds to the blank is taken from a blank with eight. No cell was tested for whether bonds still join the silica to the hafnia.", "check_against_measurements": "At this dose the method failed its check. With La, Al and Y, mean shifts from the blank were 0.37 V off, where predicting no shift gives 0.29, though the three came out in the measured order. From the stack with no layer, which wasn't the check's zero, they were 0.20 V off. The measured values were interpolated or scaled from other doses, and the other elements and quantities are unchecked at this one. No measured shift was compared for Po.", "limits": "There is no silicon channel, gate metal or fixed charge, and the layer was put at the interface by hand. The potentials have no explicit long-range electrostatics. PET-MAD's energies favour large dipoles more than r²SCAN's do, so it probably exaggerates differences between layers. The slab's free faces can set its gap. The melt's height is fixed by an assumed volume for each oxide, which the added thickness mostly repeats.", "note": "This is one small glass. Its step scatters from glass to glass by 0.6 to 1.2 V, depending on the layer, so only the mean of many is a prediction. A state's shares are as the DFT code divides it among the atoms, and another division would give other shares.", "zero_of_the_shifts": "The blank only adds HfO₂ to HfO₂, which should shift nothing, yet its vacuum step lies 0.41 ± 0.05 V from that of the stack with no layer, for an unknown cause. So the zero of these shifts is unsure by about that much, and those from the blank were mostly more negative than the measured ones.", "threshold_shift_of_all_cells_V": {"mean": -0.994, "standard_error": 0.062, "cells": 125, "mean_from_the_stack_with_no_layer": -0.578}, "r2SCAN": {"vacuum_step_hafnia_less_silica_eV": -0.362, "slab_gap_eV": 2.61, "highest_filled_state_shares": {"O": 0.95, "Si": 0.0, "Hf": 0.04, "Po": 0.0}, "lowest_empty_state_shares": {"O": 0.49, "Si": 0.01, "Hf": 0.02, "Po": 0.48}, "threshold_shift_V": -1.31, "largest_force_left_eV_per_angstrom": 0.116, "dopants": {"Po": {"effective_coordination_number": 3.97, "oxygen_bond_angstrom": 2.101, "share_of_its_oxygens_on_Si": 0.3, "share_of_its_oxygens_on_Hf": 0.62}}, "Si_O_Si_bridges": 40, "oxygens_on_one_Si": 16, "O_O_bonds": 0}, "structure_from_the_learned_potentials": {"cell_angstrom": [10.5, 10.5, 31.0], "elements": "O O O O O Si Si O Si Si Si Si O O O O O O Si O O O Si O Si Si O Si Si O O O O O O Si O O O O Si O O O O Si Si Si O O O Si Si Si O O O O O O O Si O O O Si O O Si Si O O Hf O O O Hf Hf O O O O Hf O O Hf O O Hf O Hf O O O Hf O O O O O Hf Hf O O O O O O O Hf O O O O O O O Hf Hf Hf Hf O O O O O Hf O O Hf Hf O O Hf Hf O O Hf Hf O Hf Hf O O O O O O Po Po O O Po O O O Po Po Po O Po Po O O O O Po O O O Po O Po O O Po O O O O", "tags": "000111011101001011000011101100111010001100010100101011000010011110001111122112112121112111222211122221122222211211121122211122222212112112111221111111111111111111111111111111111111", "positions_angstrom": [[0.65, 7.372, 8.641], [7.923, 1.244, 8.87], [8.606, 9.774, 5.857], [8.788, 1.376, 12.164], [7.051, 8.019, 13.542], [7.793, 6.83, 10.056], [7.054, 9.508, 6.3], [2.238, 8.615, 15.764], [8.127, 2.809, 9.192], [1.056, 8.099, 14.776], [3.577, 5.791, 7.232], [9.894, 2.343, 11.478], [9.646, 9.429, 8.164], [1.666, 3.479, 5.305], [8.968, 7.952, 10.149], [0.365, 2.667, 7.403], [8.695, 5.623, 13.49], [2.798, 6.461, 11.207], [6.63, 6.561, 7.035], [2.725, 1.775, 6.926], [2.504, 6.864, 6.633], [7.392, 6.573, 8.48], [8.514, 5.969, 21.806], [3.033, 0.249, 10.976], [5.651, 3.646, 11.038], [6.426, 0.661, 8.607], [5.482, 0.356, 9.861], [9.433, 5.278, 12.113], [10.016, 9.482, 6.596], [9.395, 3.806, 5.532], [8.441, 5.517, 10.811], [2.229, 3.948, 10.803], [5.236, 10.434, 12.425], [0.58, 0.2, 6.414], [9.501, 2.844, 9.999], [1.262, 1.297, 7.416], [8.175, 3.65, 7.845], [7.003, 2.709, 5.606], [6.822, 3.244, 10.042], [6.272, 4.165, 12.437], [0.353, 3.848, 6.256], [1.536, 0.612, 8.845], [5.041, 6.431, 7.324], [4.709, 2.325, 11.371], [3.737, 4.37, 6.486], [1.717, 6.336, 12.439], [5.783, 1.675, 5.915], [3.136, 2.977, 5.921], [4.664, 0.729, 16.751], [4.432, 2.27, 5.188], [10.12, 3.933, 16.062], [7.929, 3.869, 6.259], [3.115, 5.143, 10.238], [1.495, 0.305, 10.421], [6.676, 9.743, 7.872], [6.801, 7.912, 6.13], [5.627, 1.62, 7.55], [6.175, 0.134, 5.473], [9.159, 7.889, 18.181], [0.434, 5.36, 6.873], [0.163, 8.031, 6.18], [10.258, 8.531, 9.379], [2.57, 6.478, 17.685], [4.715, 4.79, 10.406], [8.578, 1.893, 20.39], [0.928, 6.899, 7.086], [2.892, 5.455, 8.663], [7.207, 5.324, 6.148], [4.598, 0.7, 11.152], [5.498, 4.756, 13.742], [6.516, 5.041, 14.982], [2.01, 5.064, 13.446], [10.493, 2.641, 20.303], [1.552, 0.1, 23.799], [10.296, 8.206, 25.809], [3.654, 5.514, 19.904], [2.003, 5.044, 21.484], [3.299, 1.517, 24.283], [5.119, 0.243, 20.279], [6.713, 1.27, 22.168], [6.801, 0.147, 25.754], [8.667, 4.447, 21.329], [10.297, 6.765, 24.286], [10.4, 9.267, 21.756], [7.116, 10.07, 18.133], [0.838, 2.211, 16.188], [5.048, 7.88, 23.996], [3.381, 6.558, 22.186], [1.564, 10.441, 21.733], [1.263, 6.626, 20.284], [5.049, 9.353, 25.384], [8.56, 5.352, 23.8], [3.298, 0.148, 25.755], [8.545, 7.878, 23.998], [7.444, 3.6, 20.068], [6.922, 6.399, 22.197], [8.5, 6.781, 20.268], [6.795, 8.206, 25.812], [5.048, 2.631, 23.992], [6.8, 5.396, 25.755], [5.049, 4.103, 25.383], [8.559, 0.268, 21.607], [6.435, 5.277, 19.409], [10.301, 5.397, 25.759], [3.299, 5.398, 25.757], [3.299, 8.208, 25.81], [8.56, 0.1, 23.8], [1.551, 5.35, 23.8], [10.301, 0.146, 25.757], [3.016, 7.51, 19.624], [0.568, 3.763, 21.724], [8.549, 2.629, 23.997], [6.759, 2.495, 18.387], [1.626, 3.944, 19.457], [4.79, 6.184, 13.406], [1.548, 7.878, 23.999], [10.383, 1.304, 22.095], [7.375, 6.76, 18.458], [3.297, 6.768, 24.284], [6.796, 6.767, 24.286], [1.549, 9.353, 25.385], [4.348, 2.365, 19.494], [6.312, 7.349, 16.813], [2.335, 2.099, 17.606], [5.053, 0.104, 23.799], [10.3, 2.956, 25.807], [8.549, 9.352, 25.385], [6.797, 2.957, 25.808], [1.551, 2.628, 23.995], [1.551, 4.102, 25.384], [5.069, 5.529, 21.461], [3.301, 2.956, 25.809], [6.061, 3.744, 21.506], [4.791, 2.152, 21.486], [6.798, 1.519, 24.284], [3.996, 8.61, 18.014], [9.433, 9.984, 19.668], [8.552, 4.102, 25.384], [5.694, 0.853, 18.418], [7.364, 9.179, 21.295], [10.19, 7.956, 20.259], [10.3, 1.515, 24.283], [5.05, 5.353, 23.798], [3.186, 1.218, 22.212], [8.229, 5.577, 17.037], [9.953, 6.684, 22.171], [0.222, 6.226, 11.842], [1.916, 4.204, 16.54], [0.611, 5.647, 17.164], [5.367, 7.965, 12.487], [1.814, 7.652, 13.38], [0.779, 1.454, 11.352], [3.302, 3.862, 18.314], [10.346, 9.117, 14.497], [1.87, 2.115, 14.512], [10.026, 3.742, 12.284], [4.974, 0.555, 14.71], [7.819, 6.645, 15.088], [9.125, 9.993, 17.697], [0.653, 9.4, 10.457], [5.357, 9.16, 21.58], [4.004, 7.58, 16.289], [3.626, 3.886, 21.817], [4.771, 9.032, 14.745], [4.37, 3.652, 14.15], [0.912, 0.172, 16.949], [2.311, 0.032, 18.364], [6.45, 7.34, 10.814], [0.359, 6.741, 15.443], [1.305, 8.757, 18.994], [8.364, 3.294, 16.977], [6.98, 0.71, 14.927], [2.631, 3.203, 12.944], [1.314, 1.033, 19.97], [5.142, 7.545, 20.295], [8.791, 0.102, 13.852], [9.675, 1.397, 15.015], [2.936, 9.134, 20.964], [9.66, 1.789, 17.649], [9.123, 3.966, 18.795]]}, "structure_after_r2SCAN": {"cell_angstrom": [10.5, 10.5, 31.0], "elements": "O O O O O Si Si O Si Si Si Si O O O O O O Si O O O Si O Si Si O Si Si O O O O O O Si O O O O Si O O O O Si Si Si O O O Si Si Si O O O O O O O Si O O O Si O O Si Si O O Hf O O O Hf Hf O O O O Hf O O Hf O O Hf O Hf O O O Hf O O O O O Hf Hf O O O O O O O Hf O O O O O O O Hf Hf Hf Hf O O O O O Hf O O Hf Hf O O Hf Hf O O Hf Hf O Hf Hf O O O O O O Po Po O O Po O O O Po Po Po O Po Po O O O O Po O O O Po O Po O O Po O O O O", "tags": "000111011101001011000011101100111010001100010100101011000010011110001111122112112121112111222211122221122222211211121122211122222212112112111221111111111111111111111111111111111111", "positions_angstrom": [[0.65, 7.372, 8.641], [7.923, 1.244, 8.87], [8.606, 9.774, 5.857], [8.738, 1.346, 12.072], [7.029, 8.035, 13.497], [7.782, 6.83, 10.052], [7.054, 9.508, 6.3], [2.186, 8.604, 15.687], [8.116, 2.811, 9.186], [0.982, 8.078, 14.735], [3.577, 5.791, 7.232], [9.857, 2.329, 11.448], [9.646, 9.429, 8.164], [1.666, 3.479, 5.305], [8.965, 7.943, 10.152], [0.365, 2.667, 7.403], [8.67, 5.61, 13.491], [2.756, 6.431, 11.192], [6.63, 6.561, 7.035], [2.725, 1.775, 6.926], [2.504, 6.864, 6.633], [7.392, 6.573, 8.48], [8.447, 5.872, 21.71], [3.011, 0.257, 10.976], [5.636, 3.627, 11.03], [6.426, 0.661, 8.607], [5.463, 0.348, 9.842], [9.387, 5.254, 12.112], [10.016, 9.482, 6.596], [9.395, 3.806, 5.532], [8.39, 5.505, 10.815], [2.228, 3.909, 10.786], [5.22, 10.402, 12.378], [0.58, 0.2, 6.414], [9.496, 2.873, 9.976], [1.262, 1.297, 7.416], [8.175, 3.65, 7.845], [7.003, 2.709, 5.606], [6.796, 3.226, 10.023], [6.267, 4.143, 12.423], [0.353, 3.848, 6.256], [1.536, 0.612, 8.845], [5.041, 6.431, 7.324], [4.692, 2.309, 11.374], [3.737, 4.37, 6.486], [1.662, 6.331, 12.413], [5.783, 1.675, 5.915], [3.136, 2.977, 5.921], [4.606, 0.681, 16.654], [4.432, 2.27, 5.188], [10.104, 3.889, 15.987], [7.929, 3.869, 6.259], [3.094, 5.12, 10.229], [1.475, 0.302, 10.416], [6.676, 9.743, 7.872], [6.801, 7.912, 6.13], [5.627, 1.62, 7.55], [6.175, 0.134, 5.473], [9.098, 7.831, 18.038], [0.434, 5.36, 6.873], [0.163, 8.031, 6.18], [10.25, 8.523, 9.376], [2.561, 6.44, 17.558], [4.693, 4.776, 10.421], [8.514, 1.807, 20.218], [0.928, 6.899, 7.086], [2.892, 5.455, 8.663], [7.207, 5.324, 6.148], [4.581, 0.692, 11.129], [5.462, 4.749, 13.705], [6.464, 5.007, 14.957], [1.959, 5.074, 13.434], [10.432, 2.576, 20.151], [1.483, 0.03, 23.649], [10.227, 8.136, 25.659], [3.604, 5.417, 19.756], [1.905, 4.962, 21.397], [3.23, 1.447, 24.132], [5.089, 0.156, 20.156], [6.652, 1.218, 22.008], [6.731, 0.077, 25.604], [8.573, 4.358, 21.204], [10.228, 6.695, 24.136], [10.368, 9.16, 21.62], [7.07, 10.005, 17.942], [0.824, 2.162, 16.084], [4.978, 7.81, 23.845], [3.298, 6.519, 22.012], [1.493, 10.373, 21.604], [1.205, 6.527, 20.124], [4.979, 9.283, 25.234], [8.49, 5.282, 23.65], [3.229, 0.078, 25.605], [8.476, 7.808, 23.848], [7.376, 3.508, 19.947], [6.85, 6.322, 22.051], [8.427, 6.696, 20.152], [6.725, 8.136, 25.662], [4.979, 2.561, 23.842], [6.731, 5.326, 25.604], [4.979, 4.033, 25.233], [8.483, 0.206, 21.474], [6.392, 5.162, 19.195], [10.232, 5.327, 25.609], [3.229, 5.328, 25.607], [3.23, 8.138, 25.66], [8.49, 0.03, 23.65], [1.482, 5.28, 23.65], [10.231, 0.076, 25.607], [2.959, 7.43, 19.529], [0.477, 3.681, 21.588], [8.48, 2.559, 23.847], [6.714, 2.416, 18.215], [1.549, 3.877, 19.287], [4.783, 6.183, 13.358], [1.479, 7.808, 23.849], [10.312, 1.217, 21.934], [7.306, 6.705, 18.389], [3.228, 6.698, 24.134], [6.727, 6.697, 24.136], [1.48, 9.283, 25.235], [4.283, 2.287, 19.369], [6.247, 7.309, 16.711], [2.314, 2.031, 17.48], [4.984, 0.034, 23.649], [10.231, 2.886, 25.657], [8.48, 9.282, 25.234], [6.728, 2.887, 25.658], [1.482, 2.558, 23.845], [1.482, 4.032, 25.234], [4.989, 5.464, 21.35], [3.232, 2.886, 25.659], [5.963, 3.681, 21.329], [4.722, 2.072, 21.374], [6.728, 1.449, 24.134], [3.961, 8.599, 17.921], [9.372, 9.908, 19.556], [8.483, 4.032, 25.234], [5.657, 0.777, 18.317], [7.29, 9.11, 21.177], [10.135, 7.862, 20.14], [10.231, 1.445, 24.133], [4.98, 5.283, 23.648], [3.114, 1.137, 22.054], [8.215, 5.548, 16.936], [9.904, 6.58, 22.016], [0.178, 6.19, 11.804], [1.93, 4.179, 16.394], [0.622, 5.56, 17.067], [5.366, 7.966, 12.444], [1.739, 7.665, 13.322], [0.749, 1.448, 11.336], [3.275, 3.776, 18.233], [10.228, 9.058, 14.47], [1.884, 2.001, 14.41], [9.988, 3.713, 12.282], [4.946, 0.523, 14.65], [7.768, 6.618, 15.095], [9.091, 9.918, 17.595], [0.646, 9.392, 10.454], [5.299, 9.082, 21.462], [3.943, 7.568, 16.221], [3.529, 3.817, 21.696], [4.736, 9.022, 14.695], [4.32, 3.648, 14.071], [0.852, 0.124, 16.811], [2.224, -0.046, 18.247], [6.438, 7.36, 10.79], [0.322, 6.707, 15.396], [1.234, 8.675, 18.835], [8.346, 3.246, 16.876], [6.955, 0.656, 14.824], [2.576, 3.224, 12.925], [1.248, 0.964, 19.823], [5.098, 7.467, 20.164], [8.766, 0.08, 13.759], [9.65, 1.411, 14.848], [2.873, 9.086, 20.803], [9.619, 1.735, 17.514], [9.078, 3.912, 18.685]]}, "run_times": ["melt and quench of 2 cells with the learned potential PET-MAD, 64 runs (180 atoms): 2,282 to 5,614 s each on 4 vCPUs (AMD EPYC, Intel Xeon).", "r²SCAN relaxation, 125 runs (180 atoms): 620 to 2,383 s each on 16 vCPUs (AMD EPYC, Intel Xeon).", "HSE06 single point, 4 runs (180 atoms): 995 to 1,113 s each on 16 vCPUs (AMD EPYC)."]}